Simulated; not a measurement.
{"formula": "BaCrF4", "space_group": "C2/m", "property": "refractive index and optical absorption", "method": {"name": "r²SCAN+U by independent particles, moved to HSE06's gap, without excitons, local fields, phonons or spin–orbit coupling", "program": "dft", "known_error": "We have no test on magnets, and in our tests on 54 other crystals with direct gaps over 1.2 eV, it missed the refractive index measured below the gap by 3% on average."}, "notes": ["In a magnet one shift for all transitions is crude, and those within an ion's own shell, which colour many such crystals, are missing.", "The onsets share the error of HSE06's gap. In our tests on 44 magnetic insulators of 3d metals, HSE06 missed the measured gap, mostly an edge of absorption, by 0.7 eV on average, and was usually too wide.", "Coordinates of k are in the reciprocal axes of the conventional cell.", "The remaining notes are on the crystal's structure and ground state.", "In our tests on five chlorides and bromides, the gap in r²SCAN with a U was up to 1.5 eV too narrow. We have tested no fluoride, whose gap may be several eV too narrow.", "r²SCAN+U can choose the wrong magnetic order, or give one to a crystal that really has none."], "caution": "The crystal's structure or ground state is in some doubt; see the notes after the results.", "values": {"refractive_index_at_long_wavelengths": 1.51, "electronic_permittivity": 2.27, "refractive_index_at_589_nm": 1.52, "birefringence_at_long_wavelengths": 0.009, "birefringence_at_589_nm": 0.01, "abbe_number": 62, "onset_of_direct_absorption_at_1_per_μm_eV": 4.93, "onset_above_band_gap_eV": 0.66, "onset_of_direct_absorption_at_10_per_μm_eV": 6.56, "direct_absorption_at_589_nm_per_μm": 0, "efficiency_of_an_ideal_solar_cell_0.5_μm_thick_by_direct_absorption_percent": 0.0}, "structure": {"cell": {"a": 6.344, "b": 6.127, "c": 5.572, "beta": 103.03}, "sites": [["Ba", "2a", 0, 0, 0], ["Cr", "2d", 0, 0.5, 0.5], ["F", "8j", 0.158, 0.2813, 0.7278]], "relaxed_in": "r²SCAN+U (U = 1 eV on Cr)", "starting_structure": "a calculated one from the Alexandria database"}, "ground_state": {"method": "r²SCAN+U", "program": "dft", "energy_above_hull_meV_per_atom": 75, "magnetic_order": "ferromagnetic", "kind_of_order_is_decided_in_this_method": false}, "notes_on_the_results": {"notes": ["Every transition is moved up by 1.30 eV, which makes the least direct gap 4.93 eV, as in HSE06. The band gap in HSE06 is 4.27 eV, and without a phonon or the flip of a spin nothing is absorbed between the two.", "The transition across r²SCAN+U's least direct gap, at a point near k = (0.01, 0.38, 0.5), is weak: its Kane energy 2|p|²/m is 0.11 eV, as a mean over polarisations. No transition at that point up to 3.0 eV higher has a mean Kane energy of 1 eV.", "Some polarisation reaches 1 per μm at 4.93 eV, and at 6.14 eV all of them do, a spread of 1.21 eV. The first polarisation lies at 18° from a and the last along b, 90° apart. In between, the strongest absorption falls back to 1.8 per μm, at 5.38 eV.", "Up to 12 eV, the mean ε₂, smoothed by 0.1 eV, has peaks of 0.61 at 6.7 eV, 1.8 at 10.0 eV and 1.8 at 10.7 eV.", "The remaining notes are on the crystal's structure and ground state.", "Another structure of this formula, one built by analogy with a form of SrCrF₄, in space group I4/mcm, lies 25 meV per atom below the crystal.", "The lowest calculated mixture of competing phases rests on the fitted energy of Cr, with which that metal's compounds are usually off by 0.1 eV for each of its atoms, and seldom by over 0.3. Alloys and other metal-rich compounds of Cr are left out in r²SCAN+U, and one of them might lower the mixture.", "The magnetic order is undecided, since the lowest states are too close to rank with confidence.", "The gap depends on the order: in r²SCAN+U and on the same k-points, another state, with opposed spins and no net moment, has a gap that is 0.21 eV wider."]}, "run_times": {"this_property": ["HSE06 single point with band energies (6 atoms, 45 k-points, bands at 7 k-points, spin-polarised): 13 s on 16 vCPUs (AMD EPYC).", "r²SCAN+U single point with independent-particle optics (6 atoms, 384 k-points, 60 bands, k·p interpolation between the k-points, spin-polarised): 78 s on 4 vCPUs (AMD EPYC).", "r²SCAN+U single point with independent-particle optics (6 atoms, 384 k-points, 1 k-point for the optics, 23 empty bands, spin-polarised): 49 s on 4 vCPUs (AMD EPYC).", "Together these used 12 vCPU-minutes."]}}